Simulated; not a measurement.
{"formula": "Zr6FeTe2", "space_group": "P-62m", "property": "surface energy and work function", "of": {"face": "(2 1 -3 0)", "terminations": ["Zr, with Zr at 0.24 Å, Zr at 1.02 Å, Te at 1.23 Å, Fe at 2.04 Å, Zr at 2.53 Å, half a plane of Zr at 2.68 Å and Zr at 2.79 Å beneath it as cut", "half a plane of Zr, with Zr at 1.89 Å, Te at 2.25 Å, 2 Zr at 2.51 Å and Fe at 3.04 Å beneath it as cut"]}, "method": {"name": "r²SCAN on a slab", "program": "dft", "known_error": "In our r²SCAN tests on four faces of Fe and Ni, work functions were 0.25 to 1.0 eV too low, and Fe's mean surface energy matched measurement; other magnets' are untested."}, "notes": ["Those differ slightly, which adds to the error of any difference between the runs, and can by itself fail a check.", "The slab was started in the crystal's magnetic order, and no other was tried at the face.", "The surface stress is rough: in our test on one face of a metal, it went from 0.8 to 1.9 N/m with the mesh and the thickness.", "The moments are sizes, for each element's outermost atoms, however deep those lie. Each is within a sphere whose radius is about 0.4 of its atom's shortest bond, so a change in that bond at the face changes the value by that alone.", "The cut isn't flat, but goes round some atoms.", "The cut breaks 23.8 Zr–Te (2.98 to 3.02 Å) and 15.9 Zr–Zr (3.30 Å) bonds per nm², for the two new faces together.", "The slab's two sides differ, so its energy and stress are their means, and any pair of numbers is in the order of the terminations.", "The slab is bare and stoichiometric. A learned potential (PET-OMat) chose its cut and starting positions, from which r²SCAN relaxed it, with its middle held. A reconstruction may have been missed, and no other thickness was tried.", "The values leave out spin–orbit coupling.", "The remaining notes are on the crystal's structure and ground state.", "r²SCAN can give a metal moments that are too large, or that the real one lacks, and can choose the wrong order."], "caution": "The crystal's structure or ground state is in some doubt; see the notes after the results.", "values": {"mean_surface_energy_J_per_m2": 1.33, "work_function_eV": [3.54, 3.27], "mean_tensile_surface_stress_averaged_over_directions_N_per_m": 0.4, "outer_atoms_move_out_from_slab_middle_A": [{"Zr": -0.37}, {"Zr": -0.47}], "moment_within_spheres_of_topmost_atoms_μB": [{"Fe": 1.17}, {"Fe": 1.29}], "their_moment_within_spheres_in_the_crystal_μB": [{"Fe": 1.81}, {"Fe": 1.81}]}, "structure": {"cell": {"a": 7.766, "c": 3.68}, "sites": [["Zr", "3f", 0.4074, 0, 0], ["Zr", "3g", 0.7603, 0, 0.5], ["Fe", "1a", 0, 0, 0], ["Te", "2d", "1/3", "2/3", 0.5]], "relaxed_in": "r²SCAN", "starting_structure": "a measured one from the Crystallography Open Database", "slab": {"atoms": 72, "thickness_A": 10.2, "surface_cell": {"a": 3.68, "b": 41.1, "gamma": 90.0}}}, "ground_state": {"method": "r²SCAN", "program": "dft", "energy_above_hull_meV_per_atom": 0, "magnetic_order": "ferromagnetic", "kind_of_order_is_decided_in_this_method": false}, "notes_on_the_results": {"notes": ["Another cut of this face gives 1.29 J/m², as the mean of its two sides.", "The remaining notes are on the crystal's structure and ground state.", "The magnetic order is undecided, since an order that lay near or below parallel spins in rougher runs has no final run on this structure.", "A distortion to a lower symmetry shifts atoms by up to 0.07 Å, which is averaged out in the structure that is given."]}, "run_times": {"this_property": ["The learned potential PET-OMat, first guess at the structure, which DFT may not use (36 atoms): 9 s on 4 vCPUs (Intel Xeon).", "The learned potential PET-OMat, screening and relaxations of candidate slabs, 3 runs (at most 96 atoms): from 59 s to 2.0 min (both of those: 1 face) on 16 vCPUs (AMD EPYC), summing to 4.7 min.", "r²SCAN relaxation in a fixed cell, 2 runs (36 atoms, 50 k-points, spin-polarised, cell with vacuum): 8.2 min (7 steps) and 8.4 min (6 steps) on 16 vCPUs (AMD EPYC).", "r²SCAN relaxation in a fixed cell, 4 runs (72 atoms, spin-polarised, cell with vacuum): from 8.6 min (20 k-points, 7 steps) to 16 min (10 k-points, 7 steps) on 32 vCPUs (AMD EPYC), summing to 45 min.", "r²SCAN single point, 4 runs (36 atoms, spin-polarised): from 4.3 min (105 k-points, cell with vacuum) to 5.2 min (315 k-points) on 16 vCPUs (AMD EPYC), summing to 19 min.", "r²SCAN single point, 4 runs (72 atoms, spin-polarised, cell with vacuum): from 5.8 min (45 k-points) to 6.8 min (30 k-points) on 32 vCPUs (AMD EPYC), summing to 25 min.", "r²SCAN single point (36 atoms, 390 k-points, spin-polarised): 2.9 h on 32 vCPUs (AMD EPYC).", "Together these used 140 vCPU-hours.", "These runs were for 6 cuts of its faces together."]}}